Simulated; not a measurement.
{"series": "Loss of Ph from LaPhZ2 as a radical, in the gas", "what_changes": "the ligand Z, which stays", "about": "These values are gathered from the members' own records, and the series may have further members that aren't given here. A pair of members is compared in the methods that have both. The methods disagree on it if two put it in opposite orders, each by more than any stated margin, and it's otherwise too close to tell if one is within that margin. Signs are counted likewise. A percentage is null where the mean size is within the margin. Agreement between methods doesn't show that they're right.", "quantities": [{"quantity": "the reaction's enthalpy at 298 K, in kJ/mol", "methods_and_checks": ["Single points, in Gaussian bases, on PBE0-D3(BJ) structures, with shared vibrational and spin–orbit terms. CCSD(T) is in a triple-zeta basis, with MP2's correction to quadruple zeta. A member may never have been made. The check that follows covers only the members that are marked as within it. On 30 measured transition metals' bond enthalpies (nearly all to F, Cl or methyl, and none of them to Zr or Hf), ωB97M-V is off by a mean of 18 kJ/mol (4.8%), and passes the marks that were set beforehand."], "members": [{"member": "LaCp2Ph (Z = Cp)", "note": "CCSD(T) is unsure for LaCp2, whose T1 diagnostic is 0.070.", "ωB97M-V": 337.0, "PBE0-D3(BJ)": 311.5, "r²SCAN-D4": 299.5, "ωB97M(2)": 331.7, "CCSD(T)": 335.6}, {"member": "LaPh3 (Z = Ph)", "ωB97M-V": 334.4, "PBE0-D3(BJ)": 311.7, "r²SCAN-D4": 298.7, "ωB97M(2)": 324.4, "CCSD(T)": 323.8}, {"member": "LaPhCl2 (Z = Cl)", "ωB97M-V": 341.0, "PBE0-D3(BJ)": 321.0, "r²SCAN-D4": 309.0, "ωB97M(2)": 334.5, "CCSD(T)": 331.3}], "agreement": {"margin": 4.0, "all methods": {"on_each_member's_sign": {"agree": 3, "disagree": 0}, "on_each_pair's_order": {"agree": 1, "disagree": 1, "too_close_to_tell": 1}}, "PBE0-D3(BJ) against ωB97M-V": {"on_each_member's_sign": {"agree": 3, "disagree": 0}, "on_each_pair's_order": {"agree": 1, "disagree": 0, "too_close_to_tell": 2}, "mean_difference": -22.7, "mean_absolute_difference_as_percent_of_the_mean_size": 6.7, "mean_absolute_difference_in_changes_between_members_as_percent_of_their_mean_size": 83.3}, "r²SCAN-D4 against ωB97M-V": {"on_each_member's_sign": {"agree": 3, "disagree": 0}, "on_each_pair's_order": {"agree": 1, "disagree": 0, "too_close_to_tell": 2}, "mean_difference": -35.1, "mean_absolute_difference_as_percent_of_the_mean_size": 10.4, "mean_absolute_difference_in_changes_between_members_as_percent_of_their_mean_size": 83.3}, "ωB97M(2) against ωB97M-V": {"on_each_member's_sign": {"agree": 3, "disagree": 0}, "on_each_pair's_order": {"agree": 1, "disagree": 0, "too_close_to_tell": 2}, "mean_difference": -7.27, "mean_absolute_difference_as_percent_of_the_mean_size": 2.2, "mean_absolute_difference_in_changes_between_members_as_percent_of_their_mean_size": 71.2}, "CCSD(T) against ωB97M-V": {"on_each_member's_sign": {"agree": 3, "disagree": 0}, "on_each_pair's_order": {"agree": 1, "disagree": 0, "too_close_to_tell": 2}, "mean_difference": -7.23, "mean_absolute_difference_as_percent_of_the_mean_size": 2.1, "mean_absolute_difference_in_changes_between_members_as_percent_of_their_mean_size": 139.4}}}, {"quantity": "the length of the bond that breaks, in Å", "methods_and_checks": ["Relaxed in PBE0-D3(BJ), in the DFT code. On 33 measured gas-phase bond lengths, PBE0-D3(BJ) is off by a mean of 0.009 Å (0.5%), and passes the marks that were set beforehand."], "members": [{"member": "LaCp2Ph (Z = Cp)", "PBE0-D3(BJ)": 2.447}, {"member": "LaPh3 (Z = Ph)", "PBE0-D3(BJ)": 2.446}, {"member": "LaPhCl2 (Z = Cl)", "PBE0-D3(BJ)": 2.398}]}]}